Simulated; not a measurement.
{"formula": "Tl4Mo5O17", "space_group": "P-1", "property": "effective masses", "method": {"name": "r²SCAN without spin–orbit coupling or phonons, as the bare bands' conductivity masses, averaged over each edge's carriers at 300 K", "program": "The DFT code and BoltzTraP2 26.3.1"}, "notes": ["A carrier's mass is the harmonic mean over directions.", "The distance to the next band is the least at one k-point, among the states within 0.1 eV of the edge.", "A density-of-states mass gives the effective density of states at 300 K, and can lie under the conductivity mass where a band isn't parabolic.", "Values are capped at 50 mₑ. A heavier mass is only rough, and the interpolation's noise can make it far too light.", "Coordinates of k are in the reciprocal axes of the conventional cell.", "The remaining notes are on the crystal's structure and ground state.", "The gap in r²SCAN is typically 20 to 30% too narrow, by our tests."], "caution": "Some of these results are doubtful; see the notes after them.", "structure": {"cell": {"a": 7.713, "b": 10.755, "c": 10.951, "alpha": 74.13, "beta": 80.43, "gamma": 80.17}, "sites": [["Tl", "2i", 0.0755, 0.2651, 0.2883], ["Tl", "2i", 0.1284, 0.1788, 0.9776], ["Tl", "2i", 0.2468, 0.4295, 0.5906], ["Tl", "2i", 0.3964, 0.8967, 0.3106], ["Mo", "2i", 0.102, 0.0661, 0.6782], ["Mo", "2i", 0.2953, 0.5711, 0.2247], ["Mo", "2i", 0.3112, 0.5186, 0.9258], ["Mo", "2i", 0.3688, 0.8159, 0.9751], ["Mo", "2i", 0.4217, 0.7603, 0.6809], ["O", "2i", 0.0261, 0.139, 0.5324], ["O", "2i", 0.0861, 0.9876, 0.2212], ["O", "2i", 0.1227, 0.5013, 0.3298], ["O", "2i", 0.1833, 0.1863, 0.7261], ["O", "2i", 0.1962, 0.7244, 0.1214], ["O", "2i", 0.1962, 0.4807, 0.0803], ["O", "2i", 0.2095, 0.4523, 0.8356], ["O", "2i", 0.2064, 0.9454, 0.9267], ["O", "2i", 0.2443, 0.6972, 0.8699], ["O", "2i", 0.2814, 0.9286, 0.6583], ["O", "2i", 0.2909, 0.6948, 0.6078], ["O", "2i", 0.3949, 0.2081, 0.4285], ["O", "2i", 0.4022, 0.6326, 0.3175], ["O", "2i", 0.4813, 0.1808, 0.1728], ["O", "2i", 0.4731, 0.4156, 0.2241], ["O", "2i", 0.4776, 0.6079, 0.0425], ["O", "2i", 0.4882, 0.8636, 0.0706]], "relaxed_in": "r²SCAN", "starting_structure": "a measured one from the Crystallography Open Database"}, "values": {"electron_mass_mₑ": 14, "electron_masses_by_direction_mₑ": {"at 11° from [01−1]": 7.7, "at 12° from the normal to the bc plane": 16, "at 5° from [011]": "over 50"}, "electron_density_of_states_mass_mₑ": 8.7, "effective_density_of_conduction_states_at_300_K_per_cm3": 6.5e+20, "conduction_bottom_at": "Γ", "distance_to_the_next_conduction_band_eV": 0.02, "hole_mass_mₑ": 3.4, "hole_masses_by_direction_mₑ": {"at 15° from a": 1.6, "at 14° from [1−10]": 4.7, "at 4° from the normal to the ab plane": 17}, "hole_density_of_states_mass_mₑ": 3.7, "effective_density_of_valence_states_at_300_K_per_cm3": 1.8e+20, "valence_top_at": "zone-boundary point k = (0.5, 0, 0.5)", "distance_to_the_next_valence_band_eV": 0.11}, "ground_state": {"method": "r²SCAN", "program": "dft", "energy_above_hull_meV_per_atom": 1, "magnetic_order": "none"}, "notes_on_the_results": {"notes": ["Electrons, whose edge lies at Γ: 7.66 mₑ at 11° from [01−1], 15.9 at 12° from the normal to the bc plane and 55 at 5° from [011], with a harmonic mean of 14.2. Their density-of-states mass, with all bands and valleys, is 8.72 mₑ. At the edge's own wavevector, the next band lies 0.15 eV higher. Among the states within 0.1 eV of the edge, that vertical distance falls to about 0.02 eV."], "on_the_method": {"known_error": "We have no test on bands as narrow as its electrons' and holes', whose masses depend strongly on the functional, and whose real carriers often hop as small polarons."}}, "run_times": {"this_property": ["r²SCAN single point with band energies, 5 runs (52 atoms, 12 k-points): from 28 s (bands at 36 k-points) to 5.8 min (bands at 320 k-points) on 16 vCPUs (AMD EPYC), summing to 13 min.", "BoltzTraP2, band interpolation and Boltzmann transport (52 atoms, 8 bands, 339 irreducible k-points): 3 s on 4 vCPUs (AMD EPYC).", "Together these used 3.5 vCPU-hours."]}}